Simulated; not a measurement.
{"material": "Pd(111) on IrO₂(100) (rutile structure)", "family": "metal films on metallic oxides", "design": {"metal": "Pd(111)", "substrate": "IrO2(100)"}, "interface": "Pd(111) on IrO₂(100) (rutile structure)", "metal_structure": "fcc", "model": "A clean film on a clean face, at 0 K. It is strained to a common cell with at least six of its atoms to a layer, and never to a smaller one or a multiple of that, even where the two lattices match, so it usually meets the face at many different sites. The work of adhesion is the work to part them, or twice the metal's surface energy if that is less. The contact angle follows from it by the Young–Dupré equation.", "method": "r²SCAN+rVV10 with PAW at 450 eV, in the DFT code. The learned potential PET-MAD searched for the face's reconstruction and the film's placing, and DFT relaxed the lowest that it found, with the ceramic's lower half held and the film's outer layers rigid. There is no dipole correction. Each material's crystal and surface energy, and an insulator's band edges, were calculated once beforehand, and aren't among this design's timed runs.", "check_against_measurements": {"summary": "No measurement of wetting was found for these crystals, so the values are unchecked. On insulating oxides and halides, the same method's changes were 0.73 J/m² off, against 0.84 for predicting none.", "properties": {}}, "known_limit": "The work to part is the strained film's, while the metal's surface energy is the unstrained one. The contact angle, the cap on the work of adhesion and any interface energy therefore mix the two, and may be biased where the strain changes the film's area by over 5%, as it does in this cell. The size of that bias wasn't calculated. There is no Hubbard U, and no spin unless the metal is a magnet, so the oxide's metal ions at the cut face may be poorly described.", "work_of_adhesion_J_per_m2": 2.32, "work_to_part_J_per_m2": 2.32, "work_to_part_before_sides_relax_J_per_m2": 3.08, "work_to_part_by_PET_MAD_J_per_m2": 1.6, "given_back_as_sides_relax_J_per_m2": {"film": 0.32, "ceramic": 0.44}, "contact_angle_degrees": 77, "metal_surface_energy_J_per_m2": 1.89, "ceramic_surface_energy_mean_of_both_faces_J_per_m2": 2.69, "first_layer_above_highest_ceramic_atom_angstrom": 1.68, "first_layer_to_nearest_ceramic_atom": {"Pd–O": {"least_angstrom": 2.0, "mean_angstrom": 2.44, "film_atoms": 14, "film_atoms_near_the_least": 7, "near_means_within_angstrom": 0.35}, "Pd–Ir": {"least_angstrom": 2.63, "mean_angstrom": 2.85, "film_atoms": 14, "film_atoms_near_the_least": 10, "near_means_within_angstrom": 0.35}}, "in_the_top_angstrom_of_a_cell_of_the_bare_face": "1 O and 1 Ir", "area_angstrom2": 84.8, "film_principal_strains": [-0.016, -0.0615], "angle_as_laid_between_film_shortest_in_plane_bond_and_face_shortest_repeat_degrees": 0.0, "k_mesh": [6, 2, 1], "crystals": ["IrO₂ is indexed in P42/mnm, with a = 4.473 Å, c = 3.159 Å, as DFT relaxed it. It started from the Crystallography Open Database's entry 2101854, which PET-MAD relaxed first."], "structure_relaxed_by_PET_MAD": {"cell_angstrom": [[-4.473, 0.0, 0.0], [0.0, -18.955, 0.0], [0.0, 0.0, 28.208]], "elements": ["O", "O", "O", "O", "O", "O", "Ir", "Ir", "Ir", "Ir", "Ir", "Ir", "O", "O", "O", "O", "O", "O", "O", "O", "O", "O", "O", "O", "Ir", "Ir", "Ir", "Ir", "Ir", "Ir", "O", "O", "O", "O", "O", "O", "O", "O", "O", "O", "O", "O", "Ir", "Ir", "Ir", "Ir", "Ir", "Ir", "O", "O", "O", "O", "O", "O", "O", "O", "O", "O", "O", "O", "Ir", "Ir", "Ir", "Ir", "Ir", "Ir", "O", "O", "O", "O", "O", "O", "Pd", "Pd", "Pd", "Pd", "Pd", "Pd", "Pd", "Pd", "Pd", "Pd", "Pd", "Pd", "Pd", "Pd", "Pd", "Pd", "Pd", "Pd", "Pd", "Pd", "Pd", "Pd", "Pd", "Pd", "Pd", "Pd", "Pd", "Pd", "Pd", "Pd", "Pd", "Pd", "Pd", "Pd", "Pd", "Pd", "Pd", "Pd", "Pd", "Pd", "Pd", "Pd", "Pd", "Pd", "Pd", "Pd", "Pd", "Pd", "Pd", "Pd", "Pd", "Pd", "Pd", "Pd", "Pd", "Pd"], "positions_angstrom": [[-2.95, -15.798, 5.5], [-2.95, -12.639, 5.5], [-2.95, -9.48, 5.5], [-2.95, -6.321, 5.5], [-2.95, -3.162, 5.5], [-2.95, -0.003, 5.5], [-2.269, -14.219, 6.424], [-2.269, -11.06, 6.424], [-2.269, -7.901, 6.424], [-2.269, -4.742, 6.424], [-2.269, -1.583, 6.424], [-2.269, -17.378, 6.424], [-1.324, -15.798, 7.242], [-1.324, -12.639, 7.242], [-1.324, -9.48, 7.242], [-1.324, -6.321, 7.242], [-1.324, -3.162, 7.242], [-1.324, -0.002, 7.242], [-3.548, -14.217, 7.863], [-3.548, -11.058, 7.863], [-3.548, -7.899, 7.863], [-3.548, -4.739, 7.863], [-3.548, -1.58, 7.863], [-3.548, -17.376, 7.863], [-4.473, -15.796, 8.658], [-4.473, -12.637, 8.658], [-4.473, -9.478, 8.658], [-4.473, -6.319, 8.658], [-4.473, -3.16, 8.658], [-4.473, -0.0, 8.658], [-0.856, -14.216, 9.526], [-0.856, -11.057, 9.526], [-0.856, -7.898, 9.526], [-0.856, -4.739, 9.526], [-0.856, -1.58, 9.526], [-0.856, -17.375, 9.526], [-3.124, -15.797, 10.089], [-3.124, -12.638, 10.088], [-3.122, -9.479, 10.085], [-3.122, -6.318, 10.085], [-3.124, -3.159, 10.088], [-3.124, -0.001, 10.089], [-2.231, -14.212, 10.939], [-2.22, -11.055, 10.93], [-2.213, -7.897, 10.923], [-2.22, -4.739, 10.93], [-2.231, -1.582, 10.94], [-2.233, -17.374, 10.94], [-1.322, -15.787, 11.737], [-1.302, -12.63, 11.715], [-1.28, -9.475, 11.682], [-1.28, -6.32, 11.682], [-1.302, -3.165, 11.716], [-1.322, -0.009, 11.738], [-3.55, -14.2, 12.401], [-3.503, -11.048, 12.41], [-3.484, -7.898, 12.401], [-3.504, -4.75, 12.41], [-3.549, -1.597, 12.402], [-3.57, -17.376, 12.383], [-0.012, -15.78, 13.223], [0.008, -12.601, 13.21], [0.046, -9.461, 13.185], [0.045, -6.336, 13.186], [0.008, -3.196, 13.211], [-0.011, -0.015, 13.224], [-1.009, -14.181, 13.964], [-0.97, -11.003, 13.908], [-0.957, -7.898, 13.878], [-0.972, -4.792, 13.909], [-1.008, -1.614, 13.966], [-1.024, -17.375, 13.901], [-3.088, -3.771, 15.398], [-0.733, -2.394, 15.952], [-3.199, -6.52, 15.47], [-0.904, -5.134, 15.902], [-3.202, -9.299, 15.471], [-0.965, -7.91, 15.88], [-3.096, -12.045, 15.406], [-0.909, -10.685, 15.903], [-2.884, -14.728, 15.104], [-0.741, -13.423, 15.951], [-2.784, -17.385, 15.05], [-0.502, -16.069, 15.994], [-2.876, -20.038, 15.102], [-0.497, -18.703, 15.998], [-0.472, -3.809, 18.187], [-2.726, -2.456, 17.931], [-0.476, -6.539, 18.152], [-2.727, -5.178, 18.011], [-0.476, -9.276, 18.153], [-2.727, -7.908, 18.024], [-0.472, -12.007, 18.186], [-2.727, -10.638, 18.014], [-0.469, -14.71, 18.271], [-2.727, -13.36, 17.935], [-0.469, -17.385, 18.294], [-2.712, -16.047, 17.73], [-0.468, -20.062, 18.272], [-2.71, -18.724, 17.738], [-2.049, -3.844, 20.462], [0.188, -2.491, 20.462], [-2.049, -6.552, 20.462], [0.188, -5.198, 20.462], [-2.049, -9.26, 20.462], [0.188, -7.906, 20.462], [-2.049, -11.968, 20.462], [0.188, -10.614, 20.462], [-2.049, -14.676, 20.462], [0.188, -13.322, 20.462], [-2.049, -17.384, 20.462], [0.188, -16.03, 20.462], [-2.049, -20.091, 20.462], [0.188, -18.738, 20.462], [-3.54, -3.844, 22.708], [-1.303, -2.49, 22.708], [-3.54, -6.552, 22.708], [-1.303, -5.198, 22.708], [-3.54, -9.26, 22.708], [-1.303, -7.906, 22.708], [-3.54, -11.968, 22.708], [-1.303, -10.614, 22.708], [-3.54, -14.676, 22.708], [-1.303, -13.322, 22.708], [-3.54, -17.384, 22.708], [-1.303, -16.03, 22.708], [-3.54, -20.091, 22.708], [-1.303, -18.737, 22.708]]}, "structure_relaxed_by_DFT": {"cell_angstrom": [[-4.473, 0.0, 0.0], [0.0, -18.955, 0.0], [0.0, 0.0, 28.208]], "elements": ["O", "O", "O", "O", "O", "O", "Ir", "Ir", "Ir", "Ir", "Ir", "Ir", "O", "O", "O", "O", "O", "O", "O", "O", "O", "O", "O", "O", "Ir", "Ir", "Ir", "Ir", "Ir", "Ir", "O", "O", "O", "O", "O", "O", "O", "O", "O", "O", "O", "O", "Ir", "Ir", "Ir", "Ir", "Ir", "Ir", "O", "O", "O", "O", "O", "O", "O", "O", "O", "O", "O", "O", "Ir", "Ir", "Ir", "Ir", "Ir", "Ir", "O", "O", "O", "O", "O", "O", "Pd", "Pd", "Pd", "Pd", "Pd", "Pd", "Pd", "Pd", "Pd", "Pd", "Pd", "Pd", "Pd", "Pd", "Pd", "Pd", "Pd", "Pd", "Pd", "Pd", "Pd", "Pd", "Pd", "Pd", "Pd", "Pd", "Pd", "Pd", "Pd", "Pd", "Pd", "Pd", "Pd", "Pd", "Pd", "Pd", "Pd", "Pd", "Pd", "Pd", "Pd", "Pd", "Pd", "Pd", "Pd", "Pd", "Pd", "Pd", "Pd", "Pd", "Pd", "Pd", "Pd", "Pd", "Pd", "Pd"], "positions_angstrom": [[-2.95, -15.798, 5.5], [-2.95, -12.639, 5.5], [-2.95, -9.48, 5.5], [-2.95, -6.321, 5.5], [-2.95, -3.162, 5.5], [-2.95, -0.003, 5.5], [-2.269, -14.219, 6.424], [-2.269, -11.06, 6.424], [-2.269, -7.901, 6.424], [-2.269, -4.742, 6.424], [-2.269, -1.583, 6.424], [-2.269, -17.378, 6.424], [-1.324, -15.798, 7.242], [-1.324, -12.639, 7.242], [-1.324, -9.48, 7.242], [-1.324, -6.321, 7.242], [-1.324, -3.162, 7.242], [-1.324, -0.002, 7.242], [-3.548, -14.217, 7.863], [-3.548, -11.058, 7.863], [-3.548, -7.899, 7.863], [-3.548, -4.739, 7.863], [-3.548, -1.58, 7.863], [-3.548, -17.376, 7.863], [-4.473, -15.796, 8.658], [-4.473, -12.637, 8.658], [-4.473, -9.478, 8.658], [-4.473, -6.319, 8.658], [-4.473, -3.16, 8.658], [-4.473, -0.0, 8.658], [-0.856, -14.216, 9.526], [-0.856, -11.057, 9.526], [-0.856, -7.898, 9.526], [-0.856, -4.739, 9.526], [-0.856, -1.58, 9.526], [-0.856, -17.375, 9.526], [-3.117, -15.794, 10.095], [-3.115, -12.636, 10.093], [-3.109, -9.478, 10.086], [-3.109, -6.318, 10.086], [-3.115, -3.16, 10.093], [-3.117, -0.002, 10.094], [-2.224, -14.216, 10.932], [-2.212, -11.057, 10.919], [-2.206, -7.898, 10.911], [-2.212, -4.739, 10.919], [-2.224, -1.58, 10.932], [-2.231, -17.375, 10.937], [-1.302, -15.786, 11.698], [-1.294, -12.633, 11.691], [-1.282, -9.476, 11.671], [-1.282, -6.321, 11.671], [-1.294, -3.164, 11.691], [-1.302, -0.01, 11.698], [-3.511, -14.21, 12.402], [-3.473, -11.047, 12.383], [-3.459, -7.898, 12.373], [-3.473, -4.75, 12.383], [-3.512, -1.587, 12.402], [-3.563, -17.376, 12.374], [0.004, -15.778, 13.216], [0.04, -12.596, 13.167], [0.073, -9.462, 13.139], [0.073, -6.336, 13.139], [0.039, -3.201, 13.168], [0.004, -0.018, 13.217], [-0.998, -14.158, 13.9], [-0.963, -11.007, 13.824], [-0.953, -7.899, 13.8], [-0.963, -4.791, 13.825], [-0.999, -1.639, 13.901], [-1.116, -17.376, 13.721], [-3.102, -3.774, 15.431], [-0.763, -2.378, 15.866], [-3.19, -6.521, 15.467], [-0.91, -5.13, 15.808], [-3.19, -9.284, 15.467], [-0.953, -7.903, 15.8], [-3.102, -12.032, 15.43], [-0.91, -10.675, 15.807], [-2.902, -14.735, 15.152], [-0.764, -13.427, 15.865], [-2.694, -17.38, 15.061], [-0.516, -16.071, 15.921], [-2.9, -20.025, 15.148], [-0.513, -18.69, 15.921], [-0.464, -3.8, 18.101], [-2.711, -2.443, 17.908], [-0.473, -6.532, 18.084], [-2.721, -5.167, 17.953], [-0.473, -9.276, 18.084], [-2.725, -7.904, 17.96], [-0.464, -12.008, 18.101], [-2.722, -10.641, 17.953], [-0.459, -14.703, 18.199], [-2.712, -13.365, 17.908], [-0.467, -17.382, 18.224], [-2.713, -16.044, 17.72], [-0.458, -20.06, 18.199], [-2.713, -18.719, 17.718], [-2.054, -3.843, 20.386], [0.183, -2.489, 20.386], [-2.054, -6.551, 20.386], [0.183, -5.197, 20.386], [-2.054, -9.259, 20.386], [0.183, -7.905, 20.386], [-2.054, -11.967, 20.386], [0.183, -10.613, 20.386], [-2.054, -14.674, 20.386], [0.183, -13.32, 20.386], [-2.054, -17.382, 20.386], [0.183, -16.028, 20.386], [-2.054, -20.09, 20.386], [0.183, -18.736, 20.386], [-3.545, -3.843, 22.632], [-1.308, -2.489, 22.632], [-3.545, -6.551, 22.632], [-1.308, -5.197, 22.632], [-3.545, -9.259, 22.632], [-1.308, -7.905, 22.632], [-3.545, -11.967, 22.632], [-1.308, -10.613, 22.632], [-3.545, -14.674, 22.632], [-1.308, -13.32, 22.632], [-3.545, -17.382, 22.632], [-1.308, -16.028, 22.632], [-3.545, -20.09, 22.632], [-1.308, -18.736, 22.632]]}, "run_times": ["search of a film's placings with PET-MAD (128 atoms): 137 s on 16 vCPUs (AMD EPYC).", "r²SCAN+rVV10 relaxation of a slab, 5 runs (56 to 128 atoms): 90 to 1,542 s each on 16 vCPUs (AMD EPYC, Intel Xeon)."]}